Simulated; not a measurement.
{"formula": "Zn3(AsO4)2·4H2O", "space_group": "P-1", "property": "band gap under pressure", "method": {"name": "r²SCAN, from cells of slightly less and more volume with the shape and atoms relaxed, at 0 K", "program": "dft", "known_error": "In our tests of r²SCAN on nine mostly stiff crystals without moments, the gap's dE/d ln V was on average 1.0 eV from the measured one and its dE/dP 7 meV per GPa, though a soft crystal's error per GPa can be many times that."}, "notes": ["The remaining notes are on the crystal's structure and ground state.", "The gap in r²SCAN is typically 20 to 30% too narrow, by our tests."], "caution": "Some of these results are doubtful; see the notes after them.", "values": {"gap_slope_with_pressure_meV_per_GPa": 20.9, "gap_slope_with_log_volume_eV": -1.01, "least_direct_gap_slope_with_log_volume_eV": -0.67, "hydrostatic_bulk_modulus_GPa": 48.5}, "structure": {"cell": {"a": 5.412, "b": 5.945, "c": 7.604, "alpha": 92.82, "beta": 94.98, "gamma": 90.96}, "sites": [["Zn", "1a", 0, 0, 0], ["Zn", "2i", 0.3133, 0.2407, 0.3979], ["H", "2i", 0.2462, 0.3949, 0.0312], ["H", "2i", 0.2481, 0.7692, 0.7734], ["H", "2i", 0.264, 0.3005, 0.8342], ["H", "2i", 0.3972, 0.7716, 0.9605], ["As", "2i", 0.164, 0.7391, 0.3696], ["O", "2i", 0.1395, 0.3052, 0.6065], ["O", "2i", 0.1894, 0.9732, 0.2486], ["O", "2i", 0.2291, 0.7617, 0.901], ["O", "2i", 0.2778, 0.5147, 0.2622], ["O", "2i", 0.2747, 0.2587, 0.9583], ["O", "2i", 0.33, 0.8031, 0.5645]], "relaxed_in": "r²SCAN", "starting_structure": "a calculated one from the Materials Project"}, "ground_state": {"method": "r²SCAN", "program": "dft", "energy_above_hull_meV_per_atom": 0, "band_gap_eV": 3.82, "magnetic_order": "none"}, "notes_on_the_results": {"notes": ["With 2% less and more volume (steps of 0.02 in ln V), and the shape and atoms relaxed, the pressure changes by +1.01 and −0.93 GPa, which is a bulk modulus of 48.5 GPa. Each 1% of volume changes a by 0.53%, b by 0.31% and c by 0.18%, and the angles too.", "The r²SCAN gap changes by +19 meV when squeezed and by −22 meV when stretched, so dE/d ln V is −1.01 eV and dE/dP is 20.9 meV per GPa.", "The least direct gap changes by +12 meV when squeezed and by −15 meV when stretched, so its dE/d ln V is −0.67 eV and its dE/dP is 13.7 meV per GPa.", "A slope of under 1 eV in the volume is within the method's error, so even its sign is unsure."]}, "run_times": {"this_property": ["r²SCAN relaxation in a fixed cell, 11 runs (25 atoms, 160 k-points): from 19 s (2 steps) to 46 s (6 steps) on 16 vCPUs (AMD EPYC), summing to 5.6 min.", "r²SCAN single point with band energies, 3 runs (25 atoms, 40 k-points): from 7 s (bands at 65 k-points) to 14 s (bands at 84 k-points) on 16 vCPUs (AMD EPYC), summing to 29 s.", "Together these used 97 vCPU-minutes."]}}